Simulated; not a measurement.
{"formula": "YSc2Al", "space_group": "P4/mmm", "property": "plasma frequency and Fermi velocity", "method": {"name": "r²SCAN", "program": "The DFT code and BoltzTraP2 26.3.1", "known_error": "In our tests on 28 metals, its plasma frequencies missed the measured ones by 13% in the median and were mostly too high, most of all in the magnets Fe and FeSn, at 1.7 and 2.6 times the measured."}, "notes": ["BoltzTraP2 interpolated the bands from 484 irreducible k-points. The sums over the Fermi surface are at 300 K, without spin–orbit coupling. The plasma frequency is Drude's, unscreened. All electrons are taken to have one mean free path λ, which isn't calculated. Correlations that make electrons heavier are left out.", "These are the figures of the magnetic order that is given, and can change much with that order."], "caution": "The crystal's structure or ground state is in some doubt; see the notes after the results.", "structure": {"cell": {"a": 4.551, "c": 4.582}, "sites": [["Y", "1a", 0, 0, 0], ["Sc", "2e", 0, 0.5, 0.5], ["Al", "1c", 0.5, 0.5, 0]], "relaxed_in": "r²SCAN", "starting_structure": "a calculated one from the Alexandria database"}, "values": {"plasma_frequency_eV": 2.99, "rms_fermi_velocity_1e5_m_per_s": 3.39, "resistivity_times_mean_free_path_1e-16_ohm_m2": 19.9, "lowest_plasma_frequency_eV": 2.81, "highest_plasma_frequency_eV": 3.08, "resistivity_times_mean_free_path_along_best_axis_1e-16_ohm_m2": 18.6, "resistivity_times_mean_free_path_along_worst_axis_1e-16_ohm_m2": 23.0, "spin_polarisation_of_current_percent": -1}, "ground_state": {"method": "r²SCAN", "program": "dft", "energy_above_hull_meV_per_atom": 65, "magnetic_order": "ferromagnetic"}, "notes_on_the_results": {"notes": ["The plasma frequency is 3.08 eV in the ab plane and 2.81 along c, with a root mean square of 2.99.", "The resistivity times λ is 18.6 × 10⁻¹⁶ Ω m² in the ab plane and 23.0 along c, with a harmonic mean of 19.9.", "The mean plasma frequency is 2.10 eV for the majority spin and 2.13 eV for the minority spin, which add in squares. In these sums the two spins have 0.44 and 0.27 states per eV and atom, with root-mean-square velocities of 3.00 and 3.94 × 10⁵ m/s. With one relaxation time, the current's spin polarisation is 1%, in favour of the minority spin.", "The remaining notes are on the crystal's structure and ground state.", "Another structure of this formula, one from Alexandria in space group Immm, lies 18 meV per atom below the crystal.", "DFT often gives a metal weak moments that the real one lacks, so this one's may not be real."]}, "run_times": {"this_property": ["r²SCAN single point with band energies, 5 runs (4 atoms, 2,304 k-points, spin-polarised): from 7 s (bands at 320 k-points) to 19 s (bands at 201 k-points) on 16 vCPUs, summing to 66 s.", "BoltzTraP2, band interpolation and Boltzmann transport, 3 runs (4 atoms, 9 bands): from 4 s (80 irreducible k-points) to 5 s (484 irreducible k-points) on 4 vCPUs (Intel Xeon), summing to 14 s.", "Together these used 19 vCPU-minutes."]}}